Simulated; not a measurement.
{"formula": "Ag3Sn2Ge3P6", "space_group": "I-43m", "property": "point defect", "of": {"defect": "C on P's site"}, "method": {"name": "r²SCAN supercell at one k-point, searched from several starting structures in PBEsol, corrected for its size, and set against HSE06's band edges", "program": "VASP 6.6.1, with our DFT code for the band edges and the permittivity, and pydefect 0.10.1 for the correction", "known_error": "Twenty-four acceptors' levels were 0.26 eV from measured ones on average, and mostly too deep; formation energies were 0.5 eV off for Schottky and Frenkel pairs, nearly all in halides, and a like calculation of neutral oxygen vacancies was 0.8 eV off."}, "notes": ["Charges from +1 to −1 were calculated, in a supercell of 56 atoms whose images lie 10.5 Å apart. There, at one mean-value k-point, away from Γ, VASP relaxed eight defect structures with PBEsol, and then, with r²SCAN, the best at each charge that the defect held. A relaxation stops, often at its first step in the second functional, once it is predicted to gain under 4 meV more in the first or 8 meV in the second, and that gain is counted. One that runs out of steps may have up to 50 meV left. The size correction (after Kumagai and Oba) uses a static permittivity of 19.5, from our DFT code's perturbation theory with r²SCAN. That functional gives this crystal a direct gap of only 0.35 eV, so the permittivity is a rough one, from a coarse k-mesh that avoids the points of high symmetry.", "Only the nearest neighbours are listed, so longer bonds may be left out."], "caution": "The crystal's structure or ground state is in some doubt; see the notes after the results.", "values": {"host_band_gap_eV": 0.5, "stable_charges": [0, -1], "transition_levels": [{"charges": "0/-1", "above_valence_band_eV": 0.02, "below_conduction_band_eV": 0.48, "kind": "shallow acceptor"}], "formation_energy_with_fermi_level_at_valence_band_top_eV": {"0": 2.24, "-1": 2.26}, "formation_energy_with_fermi_level_in_mid_gap_eV": 2.01, "growth_for_these_energies": {"favours_the_defect": "most", "chemical_potentials_from_elements_at_0_K_eV": {"C": 0.0, "P": -0.17}, "in_equilibrium_with": ["elemental Ag", "elemental C", "elemental Ge", "elemental Sn"]}}, "structure": {"cell": {"a": 10.541}, "sites": [["Ag", "12e", 0.1941, 0, 0], ["Sn", "8c", 0.2064, 0.2064, 0.2064], ["Ge", "12d", 0.25, 0.5, 0], ["P", "24g", 0.1253, 0.1253, 0.6341]], "relaxed_in": "r²SCAN", "starting_structure": "a measured one from the Crystallography Open Database"}, "ground_state": {"method": "r²SCAN", "program": "our DFT code", "energy_above_hull_meV_per_atom": 0, "magnetic_order": "none"}, "notes_on_the_results": {"notes": ["Aligned by the mean electrostatic potential, HSE06's valence-band top lies 0.08 eV below r²SCAN's, and its conduction-band bottom 0.09 eV above r²SCAN's, whose gap is 0.33 eV with the supercell's settings. These values leave out spin–orbit coupling, which hardly changes the ground state's gap. Unless it is said below, a deep level stays put while those edges move, so its depth changes by that edge's shift.", "The level (0/−1) is shallow: no deeper state of its hole was found by a search that began in PBEsol, and a hydrogen-like model with a calculated band mass of 0.64 free-electron masses binds it by roughly 0.023 eV.", "At a charge of −1, it has 2 Ge at 1.98 Å, 1 Sn at 2.28 Å and 1 Ag at 2.40 Å, where P had 2 Ge at 2.34 Å, 1 Ag at 2.60 Å and 1 Sn at 2.62 Å.", "The remaining notes are on the crystal's structure and ground state.", "The ground state's band edges weren't searched for again with spin–orbit coupling, so its gap with that may be too wide.", "In r²SCAN, a gap as narrow as this crystal's is often half the real one, or less."]}, "run_times": {"this_property": ["Our DFT code, r²SCAN single point (28 atoms, 3×3×3 k-mesh): 25 s on 4 vCPUs (AMD EPYC).", "Our DFT code, HSE06 single point with band energies (28 atoms, 3×3×3 k-mesh, bands at 4 k-points): 2.5 min on 32 vCPUs (AMD EPYC).", "Our DFT code, r²SCAN single point with band energies (28 atoms, 32 k-points, bands at 4 k-points): 43 s on 4 vCPUs (AMD EPYC).", "Our DFT code, r²SCAN DFPT permittivity and Born charges with their ground state (28 atoms, 3×3×3 k-mesh): 13 min on 16 vCPUs (AMD EPYC).", "Our DFT code, r²SCAN DFPT Γ-point phonons with their ground state (28 atoms, 3×3×3 k-mesh): 43 min on 16 vCPUs (AMD EPYC).", "pydefect, finite-size charge corrections, 7 runs: 2 s each on 4 vCPUs (Intel Xeon), summing to 14 s.", "Its runs, timed or not, include those on the perfect crystal, and any on an element, but not those behind its hull of competing phases."]}}